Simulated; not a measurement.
{"formula": "ZrPd7", "space_group": "I4/mmm", "property": "optical response and colour of a metal", "method": {"name": "r²SCAN", "program": "dft", "known_error": "In our tests on 21 metals, its reflectance near 633 nm missed the measured one by 4 percentage points in the median, but by 19 to 28 in copper, TiN and AuAl₂, and in an earlier test by 38 in VN."}, "notes": ["The spectrum is that of independent particles, without local fields or spin–orbit coupling. The free electrons' damping isn't calculated, but taken as 0.1 eV. The transitions between bands are smeared by 0.1 eV, and their lifetimes, which would smooth peaks and dips, are left out.", "A reflectance is a flat surface's at normal incidence, and the colour is that of its mirror reflection in daylight. They and ε are means over polarisations. The film is free-standing and has that mean ε, and the sunlight is AM1.5G. The sphere is far smaller than the wavelength, and a value for a range is a mean over photon energy.", "The lowest plasmon is taken as the first energy at which ε₁ rises through zero with an ε₂ under 2, or under 5 if that zero is sharp. The strongest peak of energy loss can lie far higher. Over 8 eV ε₁ often grazes zero, so the plasmon can be many eV wide, and another zero could have counted. Its energy hasn't been tested against measurement."], "values": {"unscreened_plasma_energy_of_free_electrons_eV": 4.31, "least_unscreened_plasma_energy_over_polarisations_eV": 3.66, "polarisation_of_plasmon_and_onset": "across c", "lowest_plasmon_eV": 8.62, "interband_onset_eV": null, "reflectance_percent": {"450 nm": 56, "550 nm": 65, "633 nm": 64, "650 nm": 63}, "permittivity_at_633_nm": {"ε1": -4.2, "ε2": 33}, "interband_ε2": {"0.5 eV": 49, "0.75 eV": 33, "1 eV": 40, "1.25 eV": 38, "1.5 eV": 34, "2 eV": 32, "3 eV": 14, "5 eV": 6.9}, "plasmonic_quality_−ε1/ε2_at_633_nm": 0.13, "colour_CIELAB": {"L*": 84, "a*": -3, "b*": 7, "C*": 7}, "sunlight_absorbed_by_an_opaque_piece_percent": 37, "daylight_through_a_10_nm_film_percent": 16, "width_of_hyperbolic_range_eV": 0.0, "absorption_of_a_small_sphere_in_water_um2_per_um3": {"400 to 700 nm": 14, "700 to 1350 nm": 3.9}, "mean_interband_ε2_from_800_to_2500_nm": 37}, "structure": {"cell": {"a": 3.962, "c": 15.797}, "sites": [["Zr", "2a", 0, 0, 0], ["Pd", "2b", 0, 0, 0.5], ["Pd", "4e", 0, 0, 0.2512], ["Pd", "8g", 0, 0.5, 0.1244]], "relaxed_in": "r²SCAN", "starting_structure": "a calculated one from the Alexandria database"}, "ground_state": {"method": "r²SCAN", "program": "dft", "energy_above_hull_meV_per_atom": 12, "magnetic_order": "none"}, "notes_on_the_results": {"notes": ["The free electrons' plasma energy is 4.31 eV (4.6 across c and 3.7 along c). The plasmon is given for light polarised across c, where the crystal conducts best. That polarisation's ε₁ first rises through zero at 0.87 eV, but with an ε₂ of 44 that is too damped to count as a plasmon. The lowest zero that is sharp, or has little loss, is the plasmon at 8.62 eV.", "For light polarised across c, the ε₂ of the transitions between bands is already over 1 at 0.3 eV, the lowest energy that is looked at, so no onset is given. A clear window, in which it stays under 1 just above the plasmon, is looked for only where the plasmon lies under 5 eV.", "At 633 nm, depending on the polarisation, it reflects 63% across c and 65% along c, a contrast of 2 points.", "The absorption of a small sphere of it in water has no strong, clear peak between 0.5 and 5 eV, but rises to 77 μm² per μm³ by 5 eV. The sphere's plasmon needs ε₁ near −3.5 and a small ε₂.", "From 0.94 eV to 1.72 eV, ε₁ is negative for one polarisation and positive for another, and that is the widest of several such stretches. But to count as hyperbolic it has to be larger in size than ε₂ in both, and no such range is 0.05 eV wide. Within that stretch it comes nearest at 1.24 eV, where ε is −5.0 + 38i across c and 21 + 41i along c."]}, "run_times": {"this_property": ["r²SCAN single point with independent-particle optics (8 atoms, 512 k-points, 148 bands, k·p interpolation between the k-points): 2.4 min on 4 vCPUs (AMD EPYC)."]}}